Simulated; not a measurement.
{"formula": "BiPS4", "space_group": "Ibca", "property": "point defect", "of": {"defect": "S vacancy", "site": ["S", "16f", 0.0958, 0.1108, 0.4964]}, "method": {"name": "DD-RSH-CAM supercell at one k-point, with the atoms held where r²SCAN+rVV10 left them after a search in PBEsol, and corrected for its size", "program": "VASP 6.6.1, with our DFT code for the band gap and the permittivities, and pydefect 0.10.1 for the correction", "known_error": "Seven anion vacancies' levels were 0.2 eV from measured ones on average."}, "notes": ["The remaining notes are on the crystal's structure and ground state.", "Without spin–orbit coupling, the gap in r²SCAN+rVV10 of a compound of Pb, Bi or Po can be far wider than the real one, as it is in PbTe and Bi₂Te₃.", "With spin–orbit coupling a gap in r²SCAN+rVV10 is usually too narrow, so it needn't be nearer the real one than the gap without."], "caution": "Some of these results are doubtful; see the notes after them.", "values": {"host_band_gap_eV": 2.52, "stable_charges": [2, 0], "further_charges_may_be_stable": true, "transition_levels": [{"charges": "+2/0", "above_valence_band_eV": 1.43, "below_conduction_band_eV": 1.09}]}, "structure": {"cell": {"a": 11.058, "b": 10.6, "c": 19.535}, "sites": [["Bi", "8e", 0, 0.25, 0.1059], ["Bi", "8e", 0, 0.25, 0.3624], ["P", "8c", 0.0366, 0, 0.25], ["P", "8d", 0.25, 0.2814, 0], ["S", "16f", 0.0707, 0.0046, 0.6646], ["S", "16f", 0.0958, 0.1108, 0.4964], ["S", "16f", 0.1409, 0.1584, 0.2578], ["S", "16f", 0.2404, 0.1738, 0.0864]], "relaxed_in": "r²SCAN+rVV10", "starting_structure": "a measured one from the Crystallography Open Database"}, "ground_state": {"method": "r²SCAN+rVV10", "program": "our DFT code", "energy_above_hull_meV_per_atom": 0, "magnetic_order": "none"}, "notes_on_the_results": {"notes": ["Charges from +2 to 0 were calculated, in a supercell of 48 atoms whose images lie 10.6 Å apart. There, at one mean-value k-point, away from Γ, VASP relaxed seven defect structures with PBEsol, and then, with r²SCAN+rVV10, the best at each charge that the defect held. A relaxation stops, often at its first step in the second functional, once it is predicted to gain under 4 meV more in the first or 8 meV in the second, and that gain is counted. One that runs out of steps may have up to 50 meV left. The size correction (after Kumagai and Oba) uses a static permittivity taken as 25 to 96 by axis. In our DFT code's perturbation theory with r²SCAN a polar vibration is too near zero in frequency to fix the permittivity, and that vibration is taken as real and very soft. Of three sites it is on the one that is lowest at a charge of +2, by 0.05 and 0.13 eV in PBEsol. Its other charges were started only there, and on another site its levels may differ. Of the four sites that S has, only three were calculated.", "VASP then ran DD-RSH-CAM on three of the defect's structures and on the perfect cell, with the atoms held. Those are the states that were stable in r²SCAN or might become so, and the hybrid hasn't tested any other charge. The valence-band top is the perfect cell's highest level, moved by r²SCAN's step from its k-point to the true top, and the gap of 2.5 eV is DD-RSH-CAM's by our DFT code. These values leave out spin–orbit coupling, which narrows the ground state's gap by 0.38 eV. DD-RSH-CAM's share of exact exchange falls from 100% at short range to 13% at long range, which is the inverse of the crystal's electronic permittivity, and is half way between at 0.4 Å.", "As the Fermi level rises through the gap, the defect's charge seems to go from +2 to 0. (+2/0) lies 1.43 eV above the valence-band top and 1.09 eV below the conduction-band bottom. It takes more than one electron at once (negative U), and there the charge +1 lies 0.24 eV higher. No negative state was found to be stable in the gap.", "Counting from the valence-band top, the study from r²SCAN+rVV10's energies, in HSE06's gap of 2.3 eV, has (+2/0) at 1.24 eV. That puts (+2/0) 1.05 eV below HSE06's conduction-band bottom.", "At a charge of +2, its nearest P (at first 2.05 Å away) moves about 0.55 Å outwards. At a charge of 0, its nearest P (at first 2.05 Å away) moves about 0.5 Å inwards.", "No run was made at a negative charge, since the search stops where PBEsol shows no level of the defect's own for more electrons, so such a state isn't ruled out.", "The study in r²SCAN has these doubts, which the hybrid hasn't tested. A separate search, for the crystal's doping limits, found this defect lower, with a formation energy at the valence-band top of 5.25 eV at a charge of −2, though perhaps on another site. So a stable charge or a level may be missing or wrong here.", "The remaining notes are on the crystal's structure and ground state.", "An estimate puts this formula's other structure higher. It rests on a stored DFT result in our DFT code's r²SCAN+D4, shifted by a fit to the scale of our DFT code's r²SCAN+rVV10. Only the shift depends on a structure that a learned potential relaxed.", "The ground state's band edges weren't searched for again with spin–orbit coupling, so its gap with that may be too wide."]}, "run_times": {"this_property": ["Our DFT code, r²SCAN DFPT permittivity and Born charges with their ground state (48 atoms, 16 k-points, further k-points of its own for the field's response): 2.0 min on 16 vCPUs (AMD EPYC).", "Our DFT code, RPA@r²SCAN dielectric matrix at one q-point with its ground state (48 atoms, 1 k-point, 4,776 empty bands, 100 eV screening cutoff): 20 min on 16 vCPUs (AMD EPYC).", "Our DFT code, DD-RSH-CAM single point (48 atoms, 9 k-points): 4.6 min on 32 vCPUs (AMD EPYC).", "Our DFT code, DD-RSH-CAM's screened stand-in single point with band energies (48 atoms, 9 k-points, bands at 2 k-points): 6.3 min on 32 vCPUs (AMD EPYC).", "Our DFT code, r²SCAN single point (48 atoms, 12 k-points): 49 s on 4 vCPUs (AMD EPYC).", "Our DFT code, r²SCAN single point (48 atoms, 32 k-points): 18 s on 16 vCPUs (AMD EPYC).", "Our DFT code, r²SCAN single point with band energies, 4 runs (48 atoms): from 14 s (12 k-points, bands at 4 k-points) to 41 s (12 k-points, bands at 37 k-points) on 16 vCPUs (AMD EPYC), summing to 89 s.", "Our DFT code, HSE06 single point with band energies (48 atoms, 9 k-points, bands at 2 k-points): 4.8 min on 32 vCPUs (AMD EPYC).", "Our DFT code, r²SCAN DFPT Γ-point phonons, permittivity and Born charges with their ground state (48 atoms, 16 k-points, further k-points of its own for the field's response): 6.0 min on 16 vCPUs (AMD EPYC).", "Our DFT code, r²SCAN DFPT Γ-point phonons with their ground state (48 atoms, 72 k-points): 21 min on 16 vCPUs (AMD EPYC).", "pydefect, finite-size charge corrections, 10 runs: 2 to 3 s each on 4 vCPUs (AMD EPYC), summing to 24 s.", "Its runs, timed or not, include those on the perfect crystal, and the semilocal search for the defect's structures."]}}